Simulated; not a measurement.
{"formula": "Ba2CaMnFe2F14", "space_group": "C2/c", "property": "band gap", "method": {"name": "HSE06, without phonons or spin–orbit coupling", "program": "dft", "known_error": "In our tests on 44 magnetic insulators of 3d metals, HSE06 missed the measured gap, mostly an edge of absorption, by 0.7 eV on average, and was usually too wide."}, "notes": ["The least direct gap is taken within one spin.", "Excitations within a partly filled d shell can absorb light far below this gap.", "Coordinates of k are in the reciprocal axes of the conventional cell.", "The remaining notes are on the crystal's structure and ground state.", "r²SCAN+U can choose the wrong magnetic order, or give one to a crystal that really has none."], "caution": "The crystal's structure or ground state is in some doubt; see the notes after the results.", "structure": {"cell": {"a": 13.727, "b": 5.388, "c": 14.984, "beta": 91.39}, "sites": [["Ba", "8f", 0.1921, 0.4522, 0.1221], ["Ca", "4e", 0, 0.9428, 0.25], ["Mn", "4a", 0, 0, 0], ["Fe", "8f", 0.1192, 0.4947, 0.3761], ["F", "8f", 0.0106, 0.4029, 0.6565], ["F", "8f", 0.0557, 0.0957, 0.1226], ["F", "8f", 0.085, 0.3223, 0.4839], ["F", "8f", 0.126, 0.2161, 0.2966], ["F", "8f", 0.1279, 0.2014, 0.9517], ["F", "8f", 0.161, 0.2869, 0.7778], ["F", "8f", 0.2528, 0.4436, 0.4108]], "relaxed_in": "r²SCAN+U (U = 1.7 eV on Mn and 2.5 eV on Fe)", "starting_structure": "a calculated one from the Materials Project"}, "values": {"band_gap_eV": 2.72, "gap_type": "indirect, but nearly direct", "valence_top_at": "zone-boundary point k = (0.5, 0.5, 0)", "conduction_bottom_at": "Γ", "least_direct_gap_eV": 2.74, "least_direct_gap_at": "zone-boundary point k = (0.5, 0.5, 0)", "sizes_of_the_largest_moments_within_atomic_spheres_μB": {"Mn": 4.18, "Fe": 4.09, "F": 0.11}}, "ground_state": {"method": "r²SCAN+U", "program": "dft", "energy_above_hull_meV_per_atom": 0, "band_gap_eV": 1.64, "magnetic_order": "ferrimagnetic", "kind_of_order_is_decided_in_this_method": false}, "notes_on_the_results": {"notes": ["Both edges belong to the minority spin.", "The remaining notes are on the crystal's structure and ground state.", "The magnetic order is undecided, since the lowest states are too close to rank with confidence."]}, "run_times": {"this_property": ["HSE06 single point with band energies (40 atoms, 12 k-points, bands at 3 k-points, spin-polarised): 51 s on 32 vCPUs (AMD EPYC)."]}}